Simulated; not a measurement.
{"property": "core-level binding energies and their shifts (XPS)", "surface": "bare Ru(0001)", "species": "Hf(NMe2)4 (tetrakis(dimethylamido)hafnium), adsorbed whole. Its Hf is bonded to 1 Ru of the surface; 3 of its N are each bonded to 1 Ru of the surface.", "structure_from": "r²SCAN+rVV10 in our DFT code relaxed it, after a search with a learned potential. It's the lowest structure found in which the adsorbate stays whole, and its reactions, which may lead lower, weren't searched for. In that functional it lies at -4.00 eV from the clean slab and the free adsorbate.", "series": ["Core levels after adsorption of compounds of Hf on bare Ru(0001), changing the ligands", "Core levels after adsorption of the compounds M(NMe2)4 on bare Ru(0001), changing the central atom M", "Core levels after adsorption of Hf(NMe2)4 on the close-packed faces of bare metals, changing the metal", "Core levels after adsorption of Hf(NMe2)4 on the metals, nitrides and oxides that meet in selective deposition, changing the surface", "Core levels after adsorption of Hf(NMe2)4 on Ru(0001), changing how the surface is ended"], "slab": "The slab was cut from the bulk crystal, with 4 atomic layers. The lowest 2 are held at the bulk's places. Here its cell has 64 Ru, Hf, 8 C, 4 N and 24 H in all, on 1.01 nm², which makes 0.99 of the added species per nm².", "definition": "A binding energy is the energy that takes one electron out of that atom's core shell, with the other electrons relaxed and the nuclei held, as in the main line of an X-ray photoelectron spectrum (XPS). It counts from the Fermi level. For a shift from a gas, the clean face's work function is added. A shift is this line less the other, so that a positive one is a higher binding energy. Its initial-state part is the change in the depth of the shell's Kohn–Sham level without a hole, and its final-state part is the rest, which is negative where the hole is better screened. Satellites, multiplets and vibrations are left out.", "method": "Plane-wave PAW DFT in VASP 6.6.1, in r²SCAN, RPBE and PBEsol, all on that one structure, with a cutoff of 450 eV, real-space projectors, Gaussian smearing of 0.15 eV, a shifted 3×3 mesh, and the Coulomb kernel cut off across the vacuum. The PAW files are Ru, Hf_sv_GW, C, N_GW and H. Each energy is the difference of two self-consistent total energies, with and without the hole (ΔSCF). The hole is spherical and has no spin, and the rest of the core is frozen. The runs have no spin. The electron goes to the Fermi level. Our own classical correction, for a charge and its mirror image with the calculated dipole, takes out the repulsion of the hole's periodic images. Charges are Bader's, from critic2, and count the hole's own. They're only a rough guide to a shift, since a hole makes its atom's basin swell, and the border between two atoms of one element moves easily. So a species' gain of Bader electrons overstates what the hole draws from the slab, most of all where its atom is bonded to the surface. A bond here is a distance within about 0.4 Å of the sum of two covalent radii.", "scale": "The calculation gives only differences, so each functional is made to match one measured line of each element, which no shift depends on: Hf 4f7/2 at 14.2 eV from the Fermi level in hafnium (as given by the X-Ray Data Booklet); N 1s at 405.52 eV in NH3 gas (as given by Jana and Herbert, 2023); C 1s at 290.84 eV in CH4 gas (as given by Wang and Chong, 2025); Ru 3d5/2 at 280 eV from the Fermi level in ruthenium (as given by the X-Ray Data Booklet).", "known_errors": "Our lab check was on faces of metals, clean and with atoms or small molecules. r²SCAN missed 19 measured shifts of the substrate's own top atoms by 0.07 eV on average, or 20% of their mean size (RPBE by 0.06 eV and PBEsol by 0.06 eV), and by 0.1 at most, and had the right sign in 15 of the 15 of 0.2 eV or more. It missed 34 binding energies by 0.20 eV on average, or 0.05% (RPBE by 0.26 eV and PBEsol by 0.27 eV), and by 0.7 at most. In a change of those from one species or surface to another it missed by 0.29 eV, or 23% of the changes' mean size. That met our own marks. It had no case like this one, with such a species on this sort of substrate, so these values' errors may be larger. A transition metal's own line in a compound is less sure: r²SCAN missed 6 measured shifts of Ti, Cr, Fe and Co between gases by 0.45 eV on average, or 18% (HSE06 by 0.30 eV). The scale of Hf is set in a metallic crystal, and carries over to other materials less well. On such scales r²SCAN's binding energies of gases were off from measurements by -0.1 to +0.1 eV for Sn, -1.2 to -0.3 eV for Ti, -1.1 to -0.3 eV for Cr, +0.3 to +0.4 eV for Fe and +0.2 to +0.9 eV for Co (at most 0.3%), and no other element was tested. A distance between such a line and another element's has that error too, and shifts between like compounds should be surer. On the molecules by which we chose the PAW files, r²SCAN's shifts differed on average from those of all-electron PySCF, whose whole core relaxes, by 0.04 eV for Hf (2%; 3 molecules; 0.25 eV in the final-state part alone), 0.04 eV for N (1%; 8 molecules; 0.02 eV in the final-state part alone), 0.05 eV for C (1%; 10 molecules; 0.03 eV in the final-state part alone) and 0.34 eV for Ru (5%; 3 molecules; 0.07 eV in the final-state part alone). In tests on Al, Cu or Ru, a line moved by 0.02 eV on average and 0.07 at most with the holes twice as far apart, at the same coverage (6 holes, in PBEsol); by 0.01 eV on average and 0.02 at most with a finer k-mesh (6 holes, in PBEsol); by 0.04 eV on average and 0.14 at most with a cutoff of 600 eV and exact projectors (6 holes, in r²SCAN). At the top of a tall species the holes' distance moved one by 0.11 eV. No thicker slab of a metal was tested. No shift of a surface species from a free molecule was checked against measurements, and such a one also has the error of the face's vacuum level. The lines are for this coverage, and include the field of the species in the other cells. In three PBEsol tests outside metals, a quarter of the coverage moved a line by 0.14 to 0.37 eV, or 14 to 27% of the species' change to the vacuum level. A line also depends on its structure: bonds 0.02 Å shorter moved one molecule's Hf 4f by 0.22 eV.", "substrate": {"about": "Its own lines are of a hole in a supercell of 96 atoms of the bulk crystal, at the slab's calculated lattice. The scales' crystals have lattices of their own, so even a pure metal's line can differ a little from the one that sets its scale.", "binding_energy_eV": {"Ru 3d5/2": {"r²SCAN": 279.99, "RPBE": 280.0, "PBEsol": 279.99}}, "clean_face's_work_function_eV": {"r²SCAN": 5.05, "RPBE": 4.87, "PBEsol": 5.17}, "work_function_with_the_species_in_r²SCAN_eV": 3.18}, "lines": [{"line": "Hf 4f7/2", "atom": "Hf1", "which_is": "Hf in Hf(NMe2)4, bonded to 4 N, and to Ru of the surface", "atoms_like_it_with_itself": 1, "bond_lengths_ang": {"N": [2.09, 2.13, 2.14, 2.14], "surface Ru": [2.85]}, "height_over_the_clean_face's_outermost_heavy_atom_ang": 2.5, "binding_energy_eV": {"r²SCAN": 15.11, "RPBE": 14.98, "PBEsol": 14.85}, "shifts": [{"from": "free Hf(NMe2)4's Hf bonded to 4 N", "eV": {"r²SCAN": -0.04, "RPBE": -0.16, "PBEsol": 0.11}, "initial-state_part_in_r²SCAN_eV": 2.28, "final-state_part_in_r²SCAN_eV": -2.32}], "in_r²SCAN": {"bader_charge_without_and_with_the_hole_e": [2.19, 2.0], "species'_gain_of_bader_electrons_with_the_hole": 0.98, "correction_for_the_hole's_images_already_included_eV": -0.01}}, {"line": "N 1s", "atom": "N2", "which_is": "N in Hf(NMe2)4, bonded to 2 C and Hf, and to Ru of the surface", "atoms_like_it_with_itself": 3, "bond_lengths_ang": {"C": [1.46, 1.47], "Hf": [2.14], "surface Ru": [2.22]}, "height_over_the_clean_face's_outermost_heavy_atom_ang": 2.3, "binding_energy_eV": {"r²SCAN": 398.69, "RPBE": 398.7, "PBEsol": 398.82}, "shifts": [{"from": "free Hf(NMe2)4's N bonded to 2 C and Hf", "eV": {"r²SCAN": 0.78, "RPBE": 0.66, "PBEsol": 0.87}, "initial-state_part_in_r²SCAN_eV": 3.07, "final-state_part_in_r²SCAN_eV": -2.29}], "in_r²SCAN": {"bader_charge_without_and_with_the_hole_e": [-1.21, -1.19], "species'_gain_of_bader_electrons_with_the_hole": 0.65, "range_of_the_like_atoms'_initial-state_shifts_from_this_one_eV": [0.0, 0.07], "correction_for_the_hole's_images_already_included_eV": -0.01}}, {"line": "C 1s", "atom": "C3", "which_is": "C in Hf(NMe2)4, bonded to 3 H and N", "atoms_like_it_with_itself": 8, "bond_lengths_ang": {"H": [1.09, 1.1, 1.11], "N": [1.47]}, "height_over_the_clean_face's_outermost_heavy_atom_ang": 2.8, "binding_energy_eV": {"r²SCAN": 285.51, "RPBE": 285.44, "PBEsol": 285.37}, "shifts": [{"from": "free Hf(NMe2)4's C bonded to 3 H and N (the mean of 8 such atoms, at 290.92 eV in r²SCAN, which lie from 290.85 to 290.98)", "eV": {"r²SCAN": -0.36, "RPBE": -0.53, "PBEsol": -0.34}, "initial-state_part_in_r²SCAN_eV": 2.07, "final-state_part_in_r²SCAN_eV": -2.43}], "in_r²SCAN": {"bader_charge_without_and_with_the_hole_e": [0.31, -0.81], "species'_gain_of_bader_electrons_with_the_hole": 0.59, "range_of_the_like_atoms'_initial-state_shifts_from_this_one_eV": [-0.36, 0.15], "correction_for_the_hole's_images_already_included_eV": -0.02}}, {"line": "N 1s", "atom": "N4", "which_is": "N in Hf(NMe2)4, bonded to 2 C and Hf", "atoms_like_it_with_itself": 1, "bond_lengths_ang": {"C": [1.44, 1.45], "Hf": [2.09]}, "height_over_the_clean_face's_outermost_heavy_atom_ang": 4.6, "doubt": "With a hole in every cell the work function is under 2 eV, so the species probably draws too many electrons. In one such test, putting the holes twice as far apart cut those by 30%, and the line by 0.11 eV. The hole draws much of an electron from the slab, although it lies over 4 Å above the surface. That state may be weak in a spectrum, whose main line would then lie higher.", "binding_energy_eV": {"r²SCAN": 398.03, "RPBE": 398.01, "PBEsol": 398.13}, "shifts": [{"from": "free Hf(NMe2)4's N bonded to 2 C and Hf", "eV": {"r²SCAN": 0.12, "RPBE": -0.03, "PBEsol": 0.17}, "initial-state_part_in_r²SCAN_eV": 1.74, "final-state_part_in_r²SCAN_eV": -1.62}], "in_r²SCAN": {"bader_charge_without_and_with_the_hole_e": [-1.29, -1.19], "species'_gain_of_bader_electrons_with_the_hole": 0.72, "correction_for_the_hole's_images_already_included_eV": -0.17}}, {"line": "Ru 3d5/2", "atom": "Ru5", "which_is": "surface Ru bonded to 9 Ru, and to N and Hf of the species", "atoms_like_it_with_itself": 1, "bond_lengths_ang": {"Ru": "2.63 to 2.88", "species N": [2.24], "species Hf": [2.85]}, "height_over_the_clean_face's_outermost_heavy_atom_ang": 0.2, "binding_energy_eV": {"r²SCAN": 279.76, "RPBE": 279.77, "PBEsol": 279.79}, "shifts": [{"from": "the substrate's own line", "eV": {"r²SCAN": -0.23, "RPBE": -0.23, "PBEsol": -0.21}, "initial-state_part_in_r²SCAN_eV": -0.26, "final-state_part_in_r²SCAN_eV": 0.03}], "in_r²SCAN": {"bader_charge_without_and_with_the_hole_e": [-0.05, -0.3], "correction_for_the_hole's_images_already_included_eV": 0.0}}, {"line": "Ru 3d5/2", "atom": "Ru6", "which_is": "surface Ru bonded to 9 Ru, and to N of the species", "atoms_like_it_with_itself": 2, "bond_lengths_ang": {"Ru": "2.63 to 2.88", "species N": [2.22]}, "height_over_the_clean_face's_outermost_heavy_atom_ang": 0.1, "binding_energy_eV": {"r²SCAN": 279.78, "RPBE": 279.79, "PBEsol": 279.81}, "shifts": [{"from": "the substrate's own line", "eV": {"r²SCAN": -0.21, "RPBE": -0.21, "PBEsol": -0.18}, "initial-state_part_in_r²SCAN_eV": -0.22, "final-state_part_in_r²SCAN_eV": 0.01}], "in_r²SCAN": {"bader_charge_without_and_with_the_hole_e": [-0.02, -0.27], "correction_for_the_hole's_images_already_included_eV": 0.0}}], "agreement_of_the_functionals": {"shifts_whose_sign_they_agree_on": 4, "shifts_whose_sign_they_disagree_on": 1, "other_shifts_within_0.1_eV_of_zero_in_one_or_more": 1, "their_mean_span": "0.15 eV, or 53% of the shifts' mean size"}, "clean_face's_top_atoms'_binding_energies_in_r²SCAN_eV": ["Ru bonded to 9 Ru, 0.0 Å deep: 279.65", "Ru bonded to 12 Ru, 2.0 Å deep: 280.16"], "structure": {"about": "In Å, with z along the outward normal. The atoms with lines are numbered, and the rest of the species and the slab's nearest atoms follow.", "cell_ang": [[10.788, 0.0, 0.0], [-5.394, 9.343, 0.0], [0.0, 0.0, 23.0]], "atoms": ["Hf1 0.00 0.00 0.00", "N2 -1.82 -1.10 -0.18", "C3 -3.00 -0.41 0.36", "N4 0.00 0.07 2.09", "Ru5 0.00 1.63 -2.34", "Ru6 -1.44 -0.86 -2.35", "C 1.17 2.91 0.24", "N 0.00 2.14 -0.16", "C -1.18 2.91 0.24", "H 1.20 3.89 -0.31", "H 1.13 3.18 1.30", "H 2.10 2.39 0.03", "H -1.14 3.16 1.31", "H -2.11 2.39 0.03", "H -1.21 3.89 -0.29", "C 3.00 -0.41 0.35", "N 1.82 -1.10 -0.18", "C 1.92 -2.49 0.24", "H 3.93 -0.85 -0.07", "H 3.01 0.64 0.09", "H 3.05 -0.52 1.44", "H 1.02 -3.06 0.01", "H 2.14 -2.57 1.32", "H 2.78 -3.00 -0.28", "C 0.00 1.12 3.08", "C -0.01 -1.22 2.76", "H 0.03 2.10 2.62", "H 0.88 1.04 3.75", "H -0.89 1.07 3.72", "H -0.02 -2.05 2.05", "H 0.87 -1.35 3.40", "H -0.90 -1.33 3.40", "C -1.93 -2.50 0.24", "H -1.03 -3.07 0.01", "H -2.15 -2.57 1.31", "H -2.78 -3.00 -0.28", "H -3.01 0.64 0.09", "H -3.93 -0.85 -0.07", "H -3.04 -0.52 1.45", "Ru 1.36 3.88 -2.52", "Ru 1.44 -0.86 -2.36", "Ru -1.36 3.87 -2.52", "Ru -2.71 -3.17 -2.52", "Ru 2.71 -3.16 -2.52", "Ru 4.07 -0.81 -2.52", "Ru -4.07 -0.81 -2.52", "Ru -2.68 -0.03 -4.55", "Ru -1.33 -2.36 -4.55", "Ru -1.34 2.28 -4.55", "Ru 1.35 2.28 -4.55", "Ru 0.00 -0.04 -4.50", "Ru -2.72 1.53 -2.52", "Ru 0.00 -3.19 -2.52", "Ru 2.73 1.54 -2.52", "Ru -5.39 -3.14 -2.52", "Ru -1.33 -5.49 -2.52", "Ru 1.33 -5.49 -2.52"]}, "run_times": ["the ground state of a slab in VASP, in PBEsol and then RPBE and then r²SCAN (101 atoms): 4,108 s on 16 vCPUs (AMD EPYC).", "a core hole of a slab in VASP, in PBEsol and then RPBE and then r²SCAN, 6 runs (101 atoms): 1,518 to 3,293 s each on 16 vCPUs (AMD EPYC, Intel Xeon)."]}